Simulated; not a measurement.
{"formula": "SrCu2SiSe4", "space_group": "I222", "property": "lattice thermal conductivity", "of": {"temperature_K": 300}, "method": {"name": "harmonic phonons by finite displacements in r²SCAN", "program": "Our DFT code for the forces and phonopy 4.13 for the interpolation, with our own scripts for the force constants and sums", "known_error": "In our tests of r²SCAN, 11 of 136 crystals with a measured structure had an imaginary mode, and in 7 crystals whose lowest mode was at 20i to 73i cm⁻¹, VASP's lay within 9 cm⁻¹ of it."}, "notes": ["Wavevectors q are in the reciprocal axes of the conventional cell.", "The remaining notes are on the crystal's structure and ground state.", "r²SCAN puts Cu's and Ag's filled d levels too high, so such a compound's gap is typically 0.6 to 1.1 eV too narrow, and can close."], "caution": "The crystal's structure or ground state is in some doubt; see the notes after the results.", "values": {"conductivity_W_per_m_K": null}, "structure": {"cell": {"a": 6.501, "b": 7.235, "c": 8.02}, "sites": [["Sr", "2a", 0, 0, 0], ["Cu", "4j", 0, 0.5, 0.1636], ["Si", "2c", 0, 0, 0.5], ["Se", "8k", 0.2045, 0.1816, 0.6646]], "relaxed_in": "r²SCAN", "starting_structure": "a calculated one, made by putting other elements into a structure from the Materials Project or the Crystallography Open Database and relaxing it with the learned potential PET-OMat"}, "ground_state": {"method": "r²SCAN", "program": "our DFT code", "energy_above_hull_meV_per_atom": 45, "magnetic_order": "none"}, "notes_on_the_results": {"notes": ["No conductivity was calculated, since the Boltzmann equation needs every phonon to be real.", "There are imaginary modes at 5 of the 5 wavevectors that were calculated. The lowest calculated mode is 46i cm⁻¹ at the zone-boundary point q = (0, 0, 1). It has 94% of its kinetic energy on Cu. Cu moves furthest. So the crystal would distort at 0 K, unless zero-point motion prevents it. Heat can make such a structure stable, which harmonic phonons can't show.", "The remaining notes are on the crystal's structure and ground state.", "Another structure of this formula, one from our own calculations in space group Ama2, lies 42 meV per atom below the crystal."]}, "run_times": {"this_property": ["Our DFT code, r²SCAN single point (8 atoms, 360 k-points): 26 s on 4 vCPUs (AMD EPYC).", "Our DFT code, r²SCAN single point, 57 runs: from 17 s (8 atoms, 360 k-points) to 59 s (16 atoms, 180 k-points) on 16 vCPUs (AMD EPYC), summing to 36 min.", "Our DFT code, r²SCAN DFPT permittivity and Born charges with their ground state (8 atoms, 6×6×6 k-mesh, 9×9×9 k-mesh for the density and further k-points of its own for the field's response): 84 s on 16 vCPUs (AMD EPYC).", "phonopy, phonon spectrum and thermal properties from given force constants (8 atoms): 4 s on 4 vCPUs (AMD EPYC).", "phonopy, phonon density of states from given force constants (8 atoms): 3 s on 4 vCPUs (AMD EPYC).", "Together these used 9.9 vCPU-hours."]}}